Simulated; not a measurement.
{"formula": "PtAgAuZn", "space_group": "P4mm", "property": "electric field gradients and quadrupole couplings", "method": {"name": "r²SCAN", "program": "dft", "known_error": "These runs use's own PAW data, which differ from the ground state's."}, "notes": ["The gradients are for atoms at rest. Vzz is the tensor's principal value of largest size. A coupling is the size of eQVzz/h, for the isotope's tabulated quadrupole moment Q (Stone, IAEA, INDC(NDS)-0833, 2021).", "Spin–orbit coupling is left out, which can move the gradients at and beside Pt and Au. In our tests it moved some heavy elements' by next to nothing, and Bi's in Bi₂Se₃ by over half.", "We haven't compared a gradient at Pt with measurement, so the known error doesn't cover it."], "caution": "Some of these results are doubtful; see the notes after them.", "values": {"sites": {"Pt": {"Vzz_1e21_V_per_m2": 14.1, "asymmetry": 0.0}, "Ag": {"Vzz_1e21_V_per_m2": -2.08, "asymmetry": 0.0}, "Au": {"Vzz_1e21_V_per_m2": 7.65, "asymmetry": 0.0, "Vzz_axis": "along c", "isotope": "197Au", "quadrupole_coupling_size_MHz": 101, "highest_NQR_line_MHz": 50.6}, "Zn": {"Vzz_1e21_V_per_m2": -1.19, "asymmetry": 0.0, "isotope": "67Zn", "quadrupole_coupling_size_MHz": 3.52, "highest_NQR_line_MHz": 1.06}}}, "structure": {"cell": {"a": 2.885, "c": 7.598}, "sites": [["Pt", "1a", 0, 0, 0], ["Ag", "1b", 0.5, 0.5, 0.2671], ["Au", "1a", 0, 0, 0.545], ["Zn", "1b", 0.5, 0.5, 0.789]], "relaxed_in": "r²SCAN", "starting_structure": "a calculated one from the Alexandria database"}, "ground_state": {"method": "r²SCAN", "program": "dft", "energy_above_hull_meV_per_atom": 81, "magnetic_order": "none"}, "notes_on_the_results": {"notes": ["By Löwdin's projections in the DFT code, Au's d orbitals hold 9.78 electrons, and dxy + dx²−y² − (dxz + dyz)/2 − dz² is −0.02, with z along the axis of Vzz. These counts move charge from anions to cations, so they compare only between sites with like neighbours, and to about 0.03 electron. A positive imbalance makes Vzz more positive, but uneven p orbitals, which aren't counted, often outweigh it.", "The gradient at Pt is what is left of large parts that cancel.", "The gradient at Au is less sure than the known error says. Those of linear gold(I) were 11 to 38% too small, and those of square-planar gold(III) up to 1.9 mm/s off, most of all where the measured one is near zero.", "At Pt, Ag and Zn, a coarser mesh of k-points may change the gradient by up to a quarter, or by 0.04 × 10²¹ V/m² where it is small."]}, "run_times": {"this_property": ["r²SCAN single point with electric field gradients (4 atoms, 15,680 k-points): 94 s on 4 vCPUs (Intel Xeon).", "r²SCAN single point with electric field gradients on a coarser k-mesh as a check (4 atoms, 6,174 k-points): 39 s on 4 vCPUs (Intel Xeon).", "r²SCAN single point (4 atoms, 3,072 k-points): 56 s on 4 vCPUs (Intel Xeon).", "Together these used 13 vCPU-minutes."]}}